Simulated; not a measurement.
{"formula": "AcGeRuO6", "space_group": "P-31c", "property": "orbital make-up of the electronic states", "method": {"name": "r²SCAN, with Löwdin's projections of the states", "program": "our DFT code", "known_error": "In our tests on 61 crystals, our DFT code and VASP agreed within 0.05 eV on a centre and 1 point on a share nine times in ten, but another choice of orbitals often changes a share by 10 to 60% of itself, and typically moves a centre by 0.1 eV, or by 0.3 for an early metal's d and 0.7 for a metal's p."}, "notes": ["Our DFT code projects the states on free atoms' orbitals, made orthogonal by Löwdin's method, and our own script averages over energy, so counts and shares are approximate.", "A shell's centre is the mean energy of the middle 80% of its filled states, over all its element's atoms, and its marks are the means around their 10% and 90% points. Its count includes its share of the bonds, so a formally empty shell has one too.", "What a shell has below the lowest energy that is counted, as in the 2s bands of N, O and F, is left out, so its count can be short.", "Energies are from the valence-band top, and states are counted down to −12 eV, or −17 for Ge 4s. A shell may have gaps between its marks, so its centre is a mean and needn't be a level. Weight in a distant band can pull a mark far out, and the centre too.", "The shares of the highest filled and the lowest empty state are means over any states that are degenerate with them. Those within 0.3 eV can differ, since a flatter band nearby can outweigh that state.", "The rest of the states lies in shells that aren't named, such as most elements' outer s, or in no orbital, as between the atoms. Most metals' empty p shells aren't projected on, so their neighbours' counts and shares take in part of that weight.", "The d shell of Ac is wide enough to take in part of the neighbours' states, so its weight in the filled states can be too high.", "The f shell of Ac is empty in the free atom, so its count is mixed in from other states, and its weight in the filled states depends much on the projection.", "The values leave out spin–orbit coupling.", "The remaining notes are on the crystal's structure and ground state.", "A non-collinear magnetic order, of which none was calculated, may be lower.", "The magnetic orders were compared without spin–orbit coupling, which is strong on Ru, and can change which is lowest.", "r²SCAN can choose the wrong magnetic order, or give one to a crystal that really has none."], "caution": "The crystal's structure or ground state is in some doubt; see the notes after the results.", "structure": {"cell": {"a": 5.113, "c": 10.758}, "sites": [["Ac", "2b", 0, 0, 0], ["Ge", "2c", "1/3", "2/3", 0.25], ["Ru", "2d", "2/3", "1/3", 0.25], ["O", "12i", 0.0075, 0.3831, 0.1504]], "relaxed_in": "r²SCAN", "starting_structure": "a calculated one from the Alexandria database"}, "values": {"filled_shells": {"Ac 6d": {"electrons_per_atom": 0.9, "centre_eV": -3.37, "lower_mark_eV": -5.9, "upper_mark_eV": -1.3}, "Ac 5f": {"electrons_per_atom": 0.4, "centre_eV": -2.74, "lower_mark_eV": -5.5, "upper_mark_eV": -1.0}, "Ge 4s": {"electrons_per_atom": 0.6, "centre_eV": -7.47, "lower_mark_eV": -8.2, "upper_mark_eV": -3.9}, "Ge 4p": {"electrons_per_atom": 0.9, "centre_eV": -4.86, "lower_mark_eV": -6.2, "upper_mark_eV": -2.3}, "Ru 4d": {"electrons_per_atom": 5.5, "centre_eV": -3.99, "lower_mark_eV": -6.2, "upper_mark_eV": -0.3}, "O 2p": {"electrons_per_atom": 4.8, "centre_eV": -2.92, "lower_mark_eV": -5.9, "upper_mark_eV": -1.1}}, "shares_within_0.3_eV_of_the_valence_band_top_percent": {"O 2p": 56, "Ru 4d": 37, "Ac 6d": 2, "Ac 5f": 1, "Ge 4p": 1, "the rest": 3}, "shares_within_0.3_eV_of_the_conduction_band_bottom_percent": {"Ru 4d": 66, "O 2p": 27, "Ge 4s": 2, "Ac 6d": 2, "Ge 4p": 1, "Ac 5f": 1, "the rest": 2}, "shares_of_the_highest_filled_state_percent": {"O 2p": 60, "Ru 4d": 36, "Ac 6d": 1, "Ac 5f": 1, "the rest": 2}, "shares_of_the_lowest_empty_state_percent": {"Ru 4d": 68, "O 2p": 23, "Ac 6d": 3, "Ge 4s": 3, "Ge 4p": 1, "the rest": 2}}, "ground_state": {"method": "r²SCAN", "program": "our DFT code", "energy_above_hull_meV_per_atom": 0, "magnetic_order": "antiferromagnetic"}, "notes_on_the_results": {"notes": ["The remaining notes are on the crystal's structure and ground state.", "Without a U, the gap in r²SCAN of a compound with moments on an open d shell can be several times too narrow."]}, "run_times": {"this_property": ["Our DFT code, r²SCAN single point with density of states (36 atoms, 45 k-points, 462-point k-mesh for the density of states, spin-polarised): 8.2 min on 16 vCPUs (Intel Xeon)."]}}